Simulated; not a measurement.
{"formula": "Tl2S", "space_group": "R3", "property": "an insulator's quasiparticle gap, as photoemission measures it", "method": {"name": "G₀W₀, starting from the crystal as relaxed in r²SCAN+rVV10", "program": "dft", "settings": {"start": "HSE06"}, "as_run": ["G₀W₀ from HSE06, by the DFT code, on the structure that r²SCAN+rVV10 relaxed in the DFT code, with the screening's full dependence on frequency and without spin–orbit coupling or phonons."], "by_quantity": ["band gap, least direct gap: G₀W₀ from HSE06"], "in_general": "One step of many-body perturbation theory corrects a starting functional's band edges for screened exchange and correlation. Excitons, phonons and spin–orbit coupling, which usually lower absorption edges, are left out. Started from r²SCAN it averaged 0.1 eV above 24 simple solids' measured gaps, and started from HSE06 0.3, scattering by 0.2. From r²SCAN, shallow filled d levels left gaps too narrow, by 1.4 eV in CuCl and 0.5 in ZnO, probably partly because our basis is incomplete. The DFT code calculates the quasiparticle levels. Our own scripts extrapolate them in plane waves and k-points, interpolate the corrections onto the crystal's denser bands, and for heavy atoms may estimate spin–orbit coupling from its effect in r²SCAN."}, "notes": ["G₀W₀ from HSE06, by the DFT code, on the structure that r²SCAN+rVV10 relaxed in the DFT code, with the screening's full dependence on frequency and without spin–orbit coupling or phonons."], "values": {"band_gap_by_G₀W₀_from_HSE06_in_eV": 1.64, "least_direct_gap_by_G₀W₀_from_HSE06_in_eV": 1.76, "excess_of_the_least_direct_gap_over_the_band_gap_by_G₀W₀_from_HSE06_in_eV": 0.13}, "structure": {"cell": {"a": 12.185, "c": 18.175}, "sites": [["Tl", "9b", 0.0758, 0.8754, 0], ["Tl", "9b", 0.0918, 0.5611, 0.9788], ["Tl", "9b", 0.0926, 0.5666, 0.3093], ["Tl", "9b", 0.197, 0.4231, 0.8488], ["Tl", "9b", 0.202, 0.0775, 0.8268], ["Tl", "9b", 0.2041, 0.0809, 0.4933], ["S", "3a", 0, 0, 0.1147], ["S", "3a", 0, 0, 0.3818], ["S", "3a", 0, 0, 0.7142], ["S", "9b", 0.0021, 0.6601, 0.1021], ["S", "9b", 0.0074, 0.3413, 0.7239]], "relaxed_in": "r²SCAN+rVV10", "starting_structure": "a measured one from the Crystallography Open Database"}, "notes_on_the_results": {"notes": ["Band gap by G₀W₀: 1.64 eV, indirect, from Γ to the zone-boundary point k = (0, 0.5, 1). The least direct gap is 1.76 eV, at a point near k = (0.12, 0.16, 0.35). Here k is in the reciprocal axes of the conventional cell.", "In HSE06, G₀W₀'s two edge states lie 1.37 eV apart. With bare exact exchange in place of HSE06's exchange and correlation they would lie 5.4 eV apart, so screening takes back 3.8 eV. The quasiparticles' weights Z are 0.78 at the top and 0.80 at the bottom.", "Convergence: 8 k-points, with the screening and the empty bands cut off at 100 eV, give an unconverged 1.47 eV. Extrapolating the mesh, from 4 and 8 points, changes that by +0.03 eV. Extrapolating the basis, by runs with harder PAW files and cutoffs of up to 260 eV on a coarser mesh, from r²SCAN, and by a remainder that is fitted to higher cutoffs in small cells, changes it by +0.14 eV. The numerical error is about ±0.06 eV, mostly from the basis.", "Spin–orbit coupling narrows r²SCAN's gap by 0.14 eV."], "on_the_method": {"caveats": ["The numerical error is about ±0.06 eV, mostly from the basis."], "uncertainty_of_the_calculation": {"band gap": "0.06 eV"}}}, "run_times": {"this_calculation": ["G₀W₀@HSE06 quasiparticle energies with their ground state (27 atoms, 4 k-points, 1,913 bands, 100 eV screening cutoff): 53 s on 16 vCPUs (AMD EPYC).", "G₀W₀@HSE06 quasiparticle energies with their ground state (27 atoms, 2×2×2 k-mesh, 1,913 bands, 100 eV screening cutoff): 67 s on 60 vCPUs (AMD EPYC).", "G₀W₀@r²SCAN quasiparticle energies with their ground state, 2 runs (27 atoms, 1 k-point): 83 s (1,913 bands, 100 eV screening cutoff) and 2.5 min (2,119 bands, 105 eV screening cutoff) on 4 vCPUs (AMD EPYC).", "G₀W₀@r²SCAN quasiparticle energies with their ground state (27 atoms, 1 k-point, 3,965 bands, 165 eV screening cutoff): 80 s on 16 vCPUs (AMD EPYC).", "G₀W₀@r²SCAN quasiparticle energies with their ground state (27 atoms, 1 k-point, 7,632 bands, 260 eV screening cutoff): 1.7 min on 60 vCPUs (AMD EPYC).", "r²SCAN single point (27 atoms, 3×3×3 k-mesh): 56 s on 4 vCPUs (AMD EPYC).", "r²SCAN single point (27 atoms, 50 k-points): 26 s on 16 vCPUs (AMD EPYC).", "r²SCAN single point with band energies, 5 runs (27 atoms, 3×3×3 k-mesh): from 7 s (bands at 3 k-points) to 41 s (bands at 50 k-points) on 16 vCPUs, summing to 1.9 min.", "r²SCAN+SOC single point with band energies (27 atoms, 3×3×3 k-mesh, with a search for the band edges over many further k-points): 35 s on 16 vCPUs (AMD EPYC).", "Together these used 4.5 vCPU-hours."]}}